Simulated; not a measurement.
{"formula": "Y2PdGa2", "space_group": "C2/m", "property": "optical response and colour of a metal", "method": {"name": "r²SCAN", "program": "dft", "known_error": "In our tests on 21 metals, its reflectance near 633 nm missed the measured one by 4 percentage points in the median, but by 19 to 28 in copper, TiN and AuAl₂, and in an earlier test by 38 in VN."}, "notes": ["The spectrum is that of independent particles, without local fields or spin–orbit coupling. The free electrons' damping isn't calculated, but taken as 0.1 eV. The transitions between bands are smeared by 0.1 eV, and their lifetimes, which would smooth peaks and dips, are left out.", "A reflectance is a flat surface's at normal incidence, and the colour is that of its mirror reflection in daylight. They and ε are means over polarisations. The film is free-standing and has that mean ε, and the sunlight is AM1.5G. The sphere is far smaller than the wavelength, and a value for a range is a mean over photon energy.", "The lowest plasmon is taken as the first energy at which ε₁ rises through zero with an ε₂ under 2, or under 5 if that zero is sharp. The strongest peak of energy loss can lie far higher. Over 8 eV ε₁ often grazes zero, so the plasmon can be many eV wide, and another zero could have counted. Its energy hasn't been tested against measurement."], "values": {"unscreened_plasma_energy_of_free_electrons_eV": 3.03, "least_unscreened_plasma_energy_over_polarisations_eV": 1.79, "polarisation_of_plasmon_and_onset": "in the direction in which the crystal conducts best", "lowest_plasmon_eV": 13.37, "interband_onset_eV": null, "reflectance_percent": {"450 nm": 38, "550 nm": 49, "633 nm": 56, "650 nm": 58}, "permittivity_at_633_nm": {"ε1": -5.1, "ε2": 12}, "interband_ε2": {"0.5 eV": 54, "0.75 eV": 48, "1 eV": 43, "1.25 eV": 26, "1.5 eV": 22, "2 eV": 12, "3 eV": 8.2, "5 eV": 8.6}, "plasmonic_quality_−ε1/ε2_at_633_nm": 0.42, "colour_CIELAB": {"L*": 76, "a*": 1, "b*": 12, "C*": 12}, "sunlight_absorbed_by_an_opaque_piece_percent": 43, "daylight_through_a_10_nm_film_percent": 38, "width_of_hyperbolic_range_eV": 0.0, "absorption_of_a_small_sphere_in_water_um2_per_um3": {"400 to 700 nm": 25, "700 to 1350 nm": 5.7}, "mean_interband_ε2_from_800_to_2500_nm": 38}, "structure": {"cell": {"a": 10.625, "b": 4.319, "c": 10.527, "beta": 117.4}, "sites": [["Y", "4i", 0.0109, 0, 0.3291], ["Y", "4i", 0.188, 0, 0.1145], ["Pd", "4i", 0.2743, 0, 0.6551], ["Ga", "4i", 0.3592, 0, 0.4427], ["Ga", "4i", 0.4768, 0, 0.111]], "relaxed_in": "r²SCAN", "starting_structure": "a calculated one from the Alexandria database"}, "ground_state": {"method": "r²SCAN", "program": "dft", "energy_above_hull_meV_per_atom": 19, "magnetic_order": "none"}, "notes_on_the_results": {"notes": ["The free electrons' plasma energy is 3.03 eV (4.1 along b, 2.8 at 6° from a and 1.8 nearly perpendicular to the ab plane). The plasmon is given for light polarised in the direction in which the crystal conducts best. That polarisation's ε₁ first rises through zero at 2.90 eV, but with an ε₂ of 7.6 that is too damped to count as a plasmon. The lowest zero that is sharp, or has little loss, is the plasmon at 13.37 eV.", "For light polarised in the direction in which the crystal conducts best, the ε₂ of the transitions between bands is already over 1 at 0.3 eV, the lowest energy that is looked at, so no onset is given. A clear window, in which it stays under 1 just above the plasmon, is looked for only where the plasmon lies under 5 eV.", "At 633 nm, depending on the polarisation, the reflectance runs from 51 to 60%, a contrast of 10 points by the unrounded values.", "The absorption of a small sphere of it in water has no strong, clear peak between 0.5 and 5 eV, but rises to 55 μm² per μm³ by 5 eV. The sphere's plasmon needs ε₁ near −3.5 and a small ε₂.", "From 0.3 eV, the lowest energy that is looked at, to 1.01 eV, ε₁ is negative for one polarisation and positive for another, and that is the widest of several such stretches. But to count as hyperbolic it has to be larger in size than ε₂ in both, and no such range is 0.05 eV wide. Within that stretch it comes nearest at 0.35 eV, where ε is −102 + 113i along b and 28 + 74i at 16° from c."]}, "run_times": {"this_property": ["r²SCAN single point with independent-particle optics (10 atoms, 300 k-points, 160 bands, k·p interpolation between the k-points): 69 s on 16 vCPUs (AMD EPYC)."]}}